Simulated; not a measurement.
{"subject": "A step of wet etching: the Si–Ge bond of Si(OH)₂F–GeH₃, attacked in water by HF, with 3 further water molecules", "context": "The cluster is a free molecule that stands for one site of SiGe, with no lattice to hold it. The etchant is met in dilute HF. Clusters and etchants are crossed systematically, so this needn't be a workable etch, and one step's rate isn't a film's etch rate.", "cluster_smiles": "O[Si:1](O)(F)[GeH3:2]", "etchant_smiles": "[FH:3]", "numbered_atoms": "1 is the centre, 2 leaves it, and 3 or an atom like it attacks. Protons on N, O, S and halogens are free to move, so the names are of the starting forms.", "total_charge": 0, "method": {"search": "A learned potential (OrbMol-v2), with a correction for the solvent that we fitted to DFT, searched at random for the complexes, intermediates and saddles, with protons passing directly or by way of the other molecules. It kept only paths on which the named etchant breaks the named bond, though a water may bind the centre too, and which leave the cluster's other bonds whole. So an attack by another of the molecules, on another bond or on a capping group may be faster. Most of that search ran on a quicker network that we taught to copy the potential, which then refined the lowest. All structures are closed shells, so no path by way of radicals, or of the solid's own electrons and holes, was searched.", "structures_and_vibrations": "B3LYP-D4 in PySCF, in a C-PCM continuum of water with SMD's radii (but at least 2 Å for metals), then converged the lowest candidates, followed each saddle downhill to both its ends by relaxations in short steps, and gave the vibrations, by differences of its forces. Its basis is def2-SVP on H to F, and def2-TZVP on heavier atoms without the main groups' f functions, with diffuse functions on N, chalcogens and halogens. Every structure, vibration and energy here is from DFT or beyond. ", "energies": "Final energies are single points by PySCF, in the def2-TZVPD basis with density fitting, in SMD's continuum of water at 25 °C, with SMD18's radii for Br and I and at least 2 Å for each metal. Elements past Kr have def2's scalar-relativistic core potentials, and there is no other relativity, no spin–orbit coupling and no counterpoise correction. The second continuum is C-PCM, with 1.2 times the van der Waals radii (1.32 Å for H, and at least 2.4 Å for metals) and no surface tensions. The values in a vacuum are on the same structures. There most ions with two or more negative charges don't bind their last electrons, which only the basis holds in. CCSD(T) is a composite estimate of its basis limit in a vacuum, with ωB97M-V's solvation energy added: Hartree–Fock in quadruple zeta, MP2's correlation extrapolated from triple and quadruple zeta (both by PySCF), and Psi4's DLPNO-CCSD(T) less its local MP2 in triple zeta, with its normal cut-offs, but for a tight one on pairs and looser ones on triples. The bases are jun-cc-pV(n+d)Z for H, B to F and Al to Cl, cc-pwCVnZ for the d block, and aug-cc-pwCVnZ less its highest diffuse shell for the heavier p block, with core potentials from Cu on. The d block's outer cores and the heavier p block's d shells are correlated, and other cores are frozen. On 14 small reactions of ours, the local approximation was 0.014 eV (0.6% of their mean size) from canonical CCSD(T) on average, and at most 0.04 eV (3%), and bound every complex a little too weakly.", "charges_and_bond_orders": "Charges, Wiberg's bond orders (both in intrinsic atomic orbitals) and frontier levels are ωB97M-V's in SMD. Atoms are numbered by their lines in that point's own structure, and angles are in degrees.", "free_energies": "A free energy adds to each method's energy the zero-point and thermal terms of a rigid rotor and harmonic oscillator, with Grimme's free-rotor entropy for soft modes, at 1 mol/L. Each state is the lowest arrangement that was found for it, with no symmetry number or entropy of conformers, so values are for one bond. Changes of conformer and of hydrogen bonds, the moves of protons away from an intermediate's centre or within the reactants' and products' complexes, and a metal's uptake of water are all taken to be fast.", "barriers_and_rates": "The barrier is the largest rise in free energy along the path, from the separate reactants, their complex, or any intermediate that is reached before that rise's top. B3LYP-D4, with estimated thermal terms, judges which minima off the path are so reached. But where such a minimum seemed deep enough to raise the barrier, and its way in lay within about 30 kJ/mol of that top, ωB97M-V at 25 °C settles it for all methods. Every method's barrier is along the path that is lowest by ωB97M-V, which needn't be its own lowest. Rates are Eyring's, with no tunnelling or recrossing. The continuum is that of pure water at 25 °C at every temperature, which is a rough stand-in for a hot or concentrated bath, and its own entropy is counted in the energy. Bringing molecules together costs a gas's entropy here, so a barrier from the separate reactants probably grows too fast with temperature, by roughly 15 kJ/mol in 100 K, and these rates give no reliable activation energy."}, "known_errors": "These calculations missed their check against measurements, in every method. On 31 measured rates of molecules in water, ωB97M-V's barriers are 13 kJ/mol (17%) off on average, which is over a hundredfold in rate. It orders 49 of 53 clearly different pairs of molecules' rates rightly, but its differences are about as far off as the measured ones are large. Against 19 etch rates of Si, Ge and their compounds, each taken as one site's barrier, it's 27 kJ/mol (30%) off, and orders only 16 of 21 clear pairs rightly, so it doesn't predict selectivities. Its 22 activation energies are 30 kJ/mol (51%) too low on average. No molecule tested an oxidation, fluoride's attack on Si, or any bond of Si or Ge but Si–O, and nothing tested HfO₂, ZrO₂, a low-k film or any III–V compound but AlN. For bonds of Ge, ωB97M-V rightly makes SiGe slower than Si in TMAH, but with a barrier 40 kJ/mol (46%) too high. That of Ge in H₂O₂ is 57 (83%) too high, which wrongly makes it slower than Si there, though it really etches far faster. In our own tests, three new searches in place of the one, with an earlier and less thorough way of following them up, moved 102 barriers by 4 kJ/mol (6%) on average, 13 of them by over 10, and by at most 26. Converging and vibrating the structures again in a triple-zeta basis on every atom moved 21 smaller cases' barriers by 1.2 kJ/mol (1.4%) on average, and by at most 4. The forces leave out the grid's response. Adding it, on a finer grid, moved 34 structures' free energies by 0.3 kJ/mol on average (0.4% of a typical barrier), and by at most 3.", "separate_reactants": {"about": "The zero of every level is the cluster alone at 1 mol/L, and the etchant together with its waters at 1 mol/L, each in the continuum.", "cluster": {"centre": "Si2", "centre's_charge": 1.64, "centre's_neighbours": [{"atoms": "Si2–Ge5", "group": "GeH₃, which leaves", "length_ang": 2.38, "bond_order": 0.9, "charge": 0.14}, {"atoms": "Si2–O1", "group": "OH", "length_ang": 1.636, "bond_order": 0.77, "charge": -0.91, "hydrogen_bonds_accepted": 0, "angle_from_the_leaving_atom": 115}, {"atoms": "Si2–O3", "group": "OH", "length_ang": 1.636, "bond_order": 0.77, "charge": -0.91, "hydrogen_bonds_accepted": 0, "angle_from_the_leaving_atom": 115}, {"atoms": "Si2–F4", "group": "F", "length_ang": 1.628, "bond_order": 0.6, "charge": -0.59, "hydrogen_bonds_accepted": 0, "angle_from_the_leaving_atom": 108}], "highest_filled_eV": -10.165, "lowest_empty_eV": 0.762}, "etchant_with_its_waters": {"molecules": "HF + 3 H₂O", "highest_filled_eV": -11.694}}, "mechanism": "associative: the centre takes a new group, and the bond breaks afterwards", "lowest_path_found": [{"point": "the reactants' complex", "molecules": "GeSiH₅O₂F + HF + 3 H₂O", "free_energy_at_25_C_kJ_per_mol": {"ωB97M-V": 19.6, "PBE0-D3(BJ)": 13.9, "r²SCAN-D4": 10.6, "LC-ωPBE-D3(BJ)": 18.2, "ωB97M-V in C-PCM": 27.0}, "energy_without_thermal_terms_by_ωB97M-V_kJ_per_mol": -36.8, "centre": "Si2", "centre's_charge": 1.62, "centre's_neighbours": [{"atoms": "Si2–Ge5", "group": "GeH₃, which leaves", "length_ang": 2.379, "bond_order": 0.91, "charge": 0.14}, {"atoms": "Si2–O1", "group": "OH", "length_ang": 1.636, "bond_order": 0.77, "charge": -0.91, "hydrogen_bonds_accepted": 1, "angle_from_the_leaving_atom": 110}, {"atoms": "Si2–O3", "group": "OH", "length_ang": 1.635, "bond_order": 0.78, "charge": -0.93, "hydrogen_bonds_accepted": 0, "angle_from_the_leaving_atom": 115}, {"atoms": "Si2–F4", "group": "F", "length_ang": 1.624, "bond_order": 0.61, "charge": -0.59, "hydrogen_bonds_accepted": 0, "angle_from_the_leaving_atom": 108}]}, {"point": "saddle 1", "what": "Between the two ends of its descents, Si2–F6 forms, H15 moves from F6 to O9 and H21 moves from O9 to O7.", "unstable_mode_per_cm": "166i", "that_mode_mostly_changes": ["Si2–F6", "F6–H15"], "free_energy_at_25_C_kJ_per_mol": {"ωB97M-V": 36.7, "PBE0-D3(BJ)": 37.5, "r²SCAN-D4": 31.2, "LC-ωPBE-D3(BJ)": 37.5, "ωB97M-V in C-PCM": 42.5}, "energy_without_thermal_terms_by_ωB97M-V_kJ_per_mol": -18.8, "centre": "Si2", "centre's_charge": 1.62, "centre's_neighbours": [{"atoms": "Si2–Ge5", "group": "GeH₃, which leaves", "length_ang": 2.377, "bond_order": 0.89, "charge": 0.14}, {"atoms": "Si2–O1", "group": "OH", "length_ang": 1.663, "bond_order": 0.71, "charge": -0.88, "hydrogen_bonds_accepted": 1, "angle_from_the_leaving_atom": 119}, {"atoms": "Si2–O3", "group": "OH", "length_ang": 1.65, "bond_order": 0.75, "charge": -0.91, "hydrogen_bonds_accepted": 0, "angle_from_the_leaving_atom": 119}, {"atoms": "Si2–F4", "group": "F", "length_ang": 1.649, "bond_order": 0.56, "charge": -0.62, "hydrogen_bonds_accepted": 0, "angle_from_the_leaving_atom": 102}, {"atoms": "Si2–F6", "group": "F", "length_ang": 2.271, "bond_order": 0.17, "charge": -0.64, "hydrogen_bonds_accepted": 1, "angle_from_the_leaving_atom": 81}], "other_changing_bonds": [{"atoms": "F6–H15", "length_ang": 1.265, "bond_order": 0.3}, {"atoms": "O7–H21", "length_ang": 1.499, "bond_order": 0.21}, {"atoms": "O9–H15", "length_ang": 1.106, "bond_order": 0.53}, {"atoms": "O9–H21", "length_ang": 1.04, "bond_order": 0.62}]}, {"point": "intermediate 1", "what": "an adduct", "molecules": "GeSiH₅O₂F₂⁻ + H₃O⁺ + 2 H₂O", "free_energy_at_25_C_kJ_per_mol": {"ωB97M-V": 24.7, "PBE0-D3(BJ)": 26.8, "r²SCAN-D4": 18.4, "LC-ωPBE-D3(BJ)": 29.0, "ωB97M-V in C-PCM": 29.7}, "energy_without_thermal_terms_by_ωB97M-V_kJ_per_mol": -46.1, "centre": "Si2", "centre's_charge": 1.62, "centre's_neighbours": [{"atoms": "Si2–Ge5", "group": "GeH₃, which leaves", "length_ang": 2.394, "bond_order": 0.87, "charge": 0.12}, {"atoms": "Si2–O1", "group": "OH", "length_ang": 1.69, "bond_order": 0.68, "charge": -0.88, "hydrogen_bonds_accepted": 1, "angle_from_the_leaving_atom": 123}, {"atoms": "Si2–O3", "group": "OH", "length_ang": 1.704, "bond_order": 0.65, "charge": -0.85, "hydrogen_bonds_accepted": 1, "angle_from_the_leaving_atom": 122}, {"atoms": "Si2–F4", "group": "F", "length_ang": 1.739, "bond_order": 0.47, "charge": -0.66, "hydrogen_bonds_accepted": 0, "angle_from_the_leaving_atom": 89}, {"atoms": "Si2–F6", "group": "F", "length_ang": 1.736, "bond_order": 0.45, "charge": -0.63, "hydrogen_bonds_accepted": 1, "angle_from_the_leaving_atom": 92}]}, {"point": "saddle 2", "what": "Between the two ends of its descents, Si2–Ge5 breaks.", "unstable_mode_per_cm": "107i", "that_mode_mostly_changes": ["Si2–Ge5"], "free_energy_at_25_C_kJ_per_mol": {"ωB97M-V": 58.8, "PBE0-D3(BJ)": 63.7, "r²SCAN-D4": 56.2, "LC-ωPBE-D3(BJ)": 80.4, "ωB97M-V in C-PCM": 67.3}, "energy_without_thermal_terms_by_ωB97M-V_kJ_per_mol": 15.9, "centre": "Si2", "centre's_charge": 2.0, "centre's_neighbours": [{"atoms": "Si2–Ge5", "group": "GeH₃, which leaves", "length_ang": 3.261, "bond_order": 0.2, "charge": -0.37}, {"atoms": "Si2–O1", "group": "OH", "length_ang": 1.642, "bond_order": 0.72, "charge": -0.86, "hydrogen_bonds_accepted": 1, "angle_from_the_leaving_atom": 79}, {"atoms": "Si2–O3", "group": "OH", "length_ang": 1.623, "bond_order": 0.78, "charge": -0.9, "hydrogen_bonds_accepted": 0, "angle_from_the_leaving_atom": 81}, {"atoms": "Si2–F4", "group": "F", "length_ang": 1.604, "bond_order": 0.63, "charge": -0.57, "hydrogen_bonds_accepted": 0, "angle_from_the_leaving_atom": 80}, {"atoms": "Si2–F6", "group": "F", "length_ang": 1.614, "bond_order": 0.61, "charge": -0.6, "hydrogen_bonds_accepted": 0, "angle_from_the_leaving_atom": 178}], "other_imaginary_modes_counted_as_real_per_cm": ["84i", "61i"]}, {"point": "intermediate 2", "what": "an intermediate with the bond broken and a new group on the centre", "molecules": "SiH₂O₂F₂ + GeH₃⁻ + H₃O⁺ + 2 H₂O", "free_energy_at_25_C_kJ_per_mol": {"ωB97M-V": 46.6, "PBE0-D3(BJ)": 43.2, "r²SCAN-D4": 31.4, "LC-ωPBE-D3(BJ)": 65.8, "ωB97M-V in C-PCM": 54.1}, "energy_without_thermal_terms_by_ωB97M-V_kJ_per_mol": -4.2, "centre": "Si2", "centre's_charge": 2.06, "centre's_neighbours": [{"atoms": "Si2–Ge5", "group": "GeH₃, which leaves", "length_ang": 4.186, "bond_order": 0, "charge": -0.31}, {"atoms": "Si2–O1", "group": "OH", "length_ang": 1.603, "bond_order": 0.82, "charge": -0.93, "hydrogen_bonds_accepted": 0, "angle_from_the_leaving_atom": 79}, {"atoms": "Si2–O3", "group": "OH", "length_ang": 1.615, "bond_order": 0.78, "charge": -0.9, "hydrogen_bonds_accepted": 1, "angle_from_the_leaving_atom": 42}, {"atoms": "Si2–F4", "group": "F", "length_ang": 1.6, "bond_order": 0.64, "charge": -0.58, "hydrogen_bonds_accepted": 0, "angle_from_the_leaving_atom": 107}, {"atoms": "Si2–F6", "group": "F", "length_ang": 1.603, "bond_order": 0.63, "charge": -0.58, "hydrogen_bonds_accepted": 0, "angle_from_the_leaving_atom": 143}]}, {"point": "saddle 3", "what": "Between the two ends of its descents, H11 moves from O3 to Ge5 and H16 moves from O9 to O3.", "unstable_mode_per_cm": "665i", "that_mode_mostly_changes": ["Ge5–H11", "O3–H11"], "free_energy_at_25_C_kJ_per_mol": {"ωB97M-V": 44.9, "PBE0-D3(BJ)": 39.4, "r²SCAN-D4": 25.4, "LC-ωPBE-D3(BJ)": 60.5, "ωB97M-V in C-PCM": 51.3}, "energy_without_thermal_terms_by_ωB97M-V_kJ_per_mol": 1.3, "note": "By ωB97M-V, with the thermal terms, it lies under a neighbouring minimum, and so is no barrier from that side.", "centre": "Si2", "centre's_charge": 2.05, "centre's_neighbours": [{"atoms": "Si2–Ge5", "group": "GeH₃, which leaves", "length_ang": 4.121, "bond_order": 0, "charge": -0.2}, {"atoms": "Si2–O1", "group": "OH", "length_ang": 1.608, "bond_order": 0.81, "charge": -0.93, "hydrogen_bonds_accepted": 0, "angle_from_the_leaving_atom": 80}, {"atoms": "Si2–O3", "group": "OH", "length_ang": 1.605, "bond_order": 0.81, "charge": -0.94, "hydrogen_bonds_accepted": 1, "angle_from_the_leaving_atom": 41}, {"atoms": "Si2–F4", "group": "F", "length_ang": 1.604, "bond_order": 0.63, "charge": -0.58, "hydrogen_bonds_accepted": 0, "angle_from_the_leaving_atom": 108}, {"atoms": "Si2–F6", "group": "F", "length_ang": 1.607, "bond_order": 0.63, "charge": -0.59, "hydrogen_bonds_accepted": 0, "angle_from_the_leaving_atom": 143}], "other_changing_bonds": [{"atoms": "O3–H11", "length_ang": 1.155, "bond_order": 0.47}, {"atoms": "O3–H16", "length_ang": 1.54, "bond_order": 0.17}, {"atoms": "Ge5–H11", "length_ang": 1.943, "bond_order": 0.43}, {"atoms": "O9–H16", "length_ang": 1.027, "bond_order": 0.65}]}, {"point": "the products' complex", "molecules": "SiH₂O₂F₂ + GeH₄ + 3 H₂O", "free_energy_at_25_C_kJ_per_mol": {"ωB97M-V": -98.0, "PBE0-D3(BJ)": -84.1, "r²SCAN-D4": -96.5, "LC-ωPBE-D3(BJ)": -88.2, "ωB97M-V in C-PCM": -96.7}, "energy_without_thermal_terms_by_ωB97M-V_kJ_per_mol": -144.3, "centre": "Si2", "centre's_charge": 2.05, "centre's_neighbours": [{"atoms": "Si2–Ge5", "group": "GeH₄, which leaves", "length_ang": 4.214, "bond_order": 0, "charge": 0.39}, {"atoms": "Si2–O1", "group": "OH", "length_ang": 1.601, "bond_order": 0.83, "charge": -0.94, "hydrogen_bonds_accepted": 0}, {"atoms": "Si2–O3", "group": "OH", "length_ang": 1.602, "bond_order": 0.82, "charge": -0.94, "hydrogen_bonds_accepted": 0}, {"atoms": "Si2–F4", "group": "F", "length_ang": 1.606, "bond_order": 0.62, "charge": -0.59, "hydrogen_bonds_accepted": 0}, {"atoms": "Si2–F6", "group": "F", "length_ang": 1.605, "bond_order": 0.62, "charge": -0.59, "hydrogen_bonds_accepted": 0}], "imaginary_modes_counted_as_real_per_cm": ["24i"]}], "barrier": {"at_25_C_kJ_per_mol": {"ωB97M-V": 58.8, "PBE0-D3(BJ)": 63.7, "r²SCAN-D4": 56.2, "LC-ωPBE-D3(BJ)": 80.4, "ωB97M-V in C-PCM": 67.3}, "range_over_the_methods_kJ_per_mol": 24.2, "that_range_as_percent_of_ωB97M-V's_barrier": 41, "by_ωB97M-V_it_runs": "from the separate reactants to saddle 2", "its_parts_by_ωB97M-V_kJ_per_mol": {"energy_in_a_vacuum": 91.9, "the_continuum": -76.0, "zero_point_energy": 1.4, "thermal_enthalpy": 3.9, "minus_T_times_entropy": 37.6}, "the_same_rise_by_the_structures'_B3LYP-D4_kJ_per_mol": 77.8}, "rates": [{"celsius": 25, "barrier_by_ωB97M-V_kJ_per_mol": 58.8, "log10_of_the_rate_per_second_with_1_mol_per_L_of_etchant": {"ωB97M-V": 2.5, "PBE0-D3(BJ)": 1.6, "r²SCAN-D4": 3.0, "LC-ωPBE-D3(BJ)": -1.3, "ωB97M-V in C-PCM": 1.0}, "log10_of_the_dilute_rate_constant_from_the_separate_reactants_by_ωB97M-V_L_per_mol_s": 2.5}, {"celsius": 80, "barrier_by_ωB97M-V_kJ_per_mol": 67.2, "log10_of_the_rate_per_second_with_1_mol_per_L_of_etchant": {"ωB97M-V": 2.9, "PBE0-D3(BJ)": 2.2, "r²SCAN-D4": 3.3, "LC-ωPBE-D3(BJ)": -0.3, "ωB97M-V in C-PCM": 1.7}}], "other_minima": [{"point": "intermediate 3", "what": "an adduct", "molecules": "GeSiH₆O₂F₂ + 3 H₂O", "free_energy_at_25_C_kJ_per_mol": {"ωB97M-V": 15.6, "PBE0-D3(BJ)": 20.3, "r²SCAN-D4": 16.0, "LC-ωPBE-D3(BJ)": 19.2, "ωB97M-V in C-PCM": 16.7}, "energy_without_thermal_terms_by_ωB97M-V_kJ_per_mol": -44.9, "centre": "Si2", "centre's_charge": 1.63, "centre's_neighbours": [{"atoms": "Si2–Ge5", "group": "GeH₃, which leaves", "length_ang": 2.39, "bond_order": 0.88, "charge": 0.13}, {"atoms": "Si2–O1", "group": "OH", "length_ang": 1.675, "bond_order": 0.7, "charge": -0.88, "hydrogen_bonds_accepted": 1, "angle_from_the_leaving_atom": 124}, {"atoms": "Si2–O3", "group": "OH₂", "length_ang": 1.902, "bond_order": 0.4, "charge": -0.73, "hydrogen_bonds_accepted": 0, "angle_from_the_leaving_atom": 91}, {"atoms": "Si2–F4", "group": "F", "length_ang": 1.64, "bond_order": 0.59, "charge": -0.6, "hydrogen_bonds_accepted": 0, "angle_from_the_leaving_atom": 122}, {"atoms": "Si2–F6", "group": "F", "length_ang": 1.705, "bond_order": 0.51, "charge": -0.64, "hydrogen_bonds_accepted": 0, "angle_from_the_leaving_atom": 91}]}], "net_reaction": {"about": "That bond's reaction with the neutral reagent, between separate molecules in the continuum with no explicit water, each at 1 mol/L but for water, which is pure. Against eight measured equilibria, ωB97M-V's net reactions are 28 kJ/mol (109%) too favourable for the four in which HF replaces a borate's OH, and 6 (47%) off on average for the rest. Against the NBS tables (Wagman et al., J. Phys. Chem. Ref. Data 11, Suppl. 2, 1982), ωB97M-V in SMD hydrates a lone HF 14 kJ/mol (43%) too weakly, and a water 4 kJ/mol (16%) too strongly, which by itself makes the side with HF too high.", "smiles": "F + O[Si](O)(F)[GeH3] >> O[Si](O)(F)F + [GeH4]", "free_energy_at_25_C_kJ_per_mol": {"ωB97M-V": -138.5, "PBE0-D3(BJ)": -122.9, "r²SCAN-D4": -139.5, "LC-ωPBE-D3(BJ)": -128.6, "CCSD(T)": -138.4, "ωB97M-V in C-PCM": -141.4}, "energy_without_thermal_terms_by_ωB97M-V_kJ_per_mol": -130.8}, "other_saddles_or_held_points": {"about": "These are the structures' own B3LYP-D4 energies, with no thermal terms, above the reactants' complex. None is on the paths above.", "list": [{"between": ["the reactants' complex", "intermediate 3"], "is_a_saddle": true, "energy_kJ_per_mol": 34.8, "changing_bonds_ang": ["Si–F 2.21", "F–H 1.25", "O–H 1.53", "O–H 1.03", "O–H 1.12"]}, {"between": ["intermediate 3", "intermediate 2"], "is_a_saddle": true, "energy_kJ_per_mol": 85.0, "changing_bonds_ang": ["Si–Ge 3.23", "O–H 1.53", "O–H 1.03"]}]}, "starts_in_the_search": 8455, "series": ["Si–GeH₃, with OH or F on the centre, in which what changes is the number of F groups on the centre", "Si(OH)₂F–GeH₃ with each etchant"], "structures_ang": {"the separate cluster": ["O 0.537 -1.932 0.623", "Si 0.707 -0.336 0.307", "O 1.909 -0.325 -0.802", "F 1.263 0.384 1.657", "Ge -1.282 0.798 -0.342", "H -0.150 -2.229 1.241", "H 2.162 0.509 -1.227", "H -1.829 0.169 -1.636", "H -2.340 0.675 0.769", "H -0.977 2.286 -0.590"], "the reactants' complex": ["O 0.010 1.070 -1.220", "Si 0.682 -0.386 -1.543", "O -0.420 -1.591 -1.462", "F 1.148 -0.406 -3.098", "Ge 2.609 -0.708 -0.185", "F -2.148 -1.171 0.559", "O -0.672 -0.452 2.246", "O -2.613 1.120 -0.899", "O 0.298 1.845 1.440", "H 0.297 1.705 0.467", "H -1.083 -1.557 -0.733", "H 3.499 -1.821 -0.767", "H 3.430 0.591 -0.089", "H 2.170 -1.121 1.233", "H -1.447 -0.833 1.371", "H -0.993 1.148 -1.204", "H 0.074 -1.074 2.290", "H -3.145 0.944 -1.690", "H -2.656 0.295 -0.370", "H -0.273 0.438 1.971", "H 1.230 1.963 1.680"], "saddle 1": ["O 0.187 1.631 0.891", "Si 1.190 1.480 -0.428", "O 1.189 2.749 -1.482", "F 2.590 1.851 0.360", "Ge 1.661 -0.694 -1.265", "F -0.777 1.049 -1.479", "O -1.515 -1.965 1.204", "O 0.148 -0.471 2.723", "O -2.336 -0.589 -0.765", "H -0.759 1.598 0.675", "H 0.430 2.756 -2.085", "H 3.071 -1.172 -0.849", "H 0.642 -1.728 -0.753", "H 1.603 -0.691 -2.806", "H -1.605 0.175 -1.088", "H -0.871 -1.458 1.771", "H -1.013 -2.720 0.858", "H 0.257 0.318 2.146", "H 1.038 -0.846 2.807", "H -3.151 -0.140 -0.482", "H -1.980 -1.132 0.047"], "intermediate 1": ["O -1.126 -1.230 -0.797", "Si -0.461 -0.854 0.711", "O 1.198 -0.467 0.687", "F -0.084 -2.524 1.016", "Ge -1.752 -0.817 2.727", "F -0.805 0.820 0.401", "O 0.540 2.957 -0.606", "O 1.962 0.948 -1.341", "O 0.266 -0.127 -2.921", "H -1.159 -2.183 -0.968", "H 1.773 -1.228 0.862", "H -0.863 -1.104 3.962", "H -2.479 0.520 3.008", "H -2.838 -1.922 2.723", "H 0.602 -0.847 -3.478", "H -0.053 2.338 -0.126", "H 0.923 3.533 0.074", "H 1.769 0.375 -0.517", "H 1.522 1.844 -1.111", "H -0.297 -0.562 -2.233", "H 1.362 0.532 -2.072"], "saddle 2": ["O 0.287 0.014 -1.272", "Si 1.639 -0.774 -0.774", "O 1.798 -1.306 0.752", "F 2.295 -1.714 -1.895", "Ge -0.530 -3.208 -0.830", "F 2.685 0.456 -0.767", "O 1.271 2.535 1.721", "O -0.438 2.315 -0.170", "O -2.765 2.086 0.876", "H -0.473 -0.601 -1.327", "H 1.215 -2.046 0.993", "H -0.290 -4.296 -1.966", "H -2.121 -3.229 -0.902", "H -0.413 -4.217 0.399", "H 0.242 2.421 0.597", "H 1.445 1.659 2.105", "H 2.129 2.829 1.374", "H -1.376 2.206 0.238", "H -0.202 1.460 -0.638", "H -2.914 1.203 1.253", "H -3.482 2.209 0.232"], "intermediate 2": ["O -1.916 1.136 -1.005", "Si -0.545 1.712 -1.602", "O 0.768 0.798 -1.379", "F -0.797 2.005 -3.154", "Ge 0.372 -2.357 -1.249", "F -0.201 3.154 -0.991", "O -1.651 -0.509 1.070", "O 0.399 0.547 2.460", "O 2.159 1.011 0.839", "H -1.889 0.534 -0.208", "H 0.666 -0.251 -1.418", "H -0.729 -2.748 -0.148", "H 1.483 -3.353 -0.700", "H -0.200 -3.323 -2.373", "H -2.446 -0.727 1.584", "H 1.706 0.978 -0.062", "H -1.351 -1.354 0.667", "H -0.373 0.135 1.982", "H 0.692 -0.107 3.116", "H 2.489 1.918 0.966", "H 1.365 0.799 1.603"], "saddle 3": ["O -1.885 1.118 -1.028", "Si -0.480 1.717 -1.532", "O 0.811 0.794 -1.290", "F -0.676 2.072 -3.084", "Ge 0.476 -2.283 -1.257", "F -0.201 3.147 -0.855", "O -1.696 -0.551 1.057", "O 0.293 0.607 2.509", "O 2.131 0.958 0.899", "H -1.892 0.506 -0.242", "H 0.698 -0.354 -1.343", "H 1.652 -3.229 -0.789", "H -0.044 -3.135 -2.481", "H -0.610 -2.764 -0.194", "H -1.349 -1.385 0.678", "H 1.674 0.910 -0.019", "H -2.504 -0.795 1.536", "H -0.466 0.190 2.020", "H -0.037 1.461 2.834", "H 1.346 0.802 1.628", "H 2.758 0.214 0.955"], "the products' complex": ["O 1.704 0.202 -1.832", "Si 2.192 -0.911 -0.791", "O 1.745 -0.749 0.738", "F 3.792 -0.958 -0.916", "Ge -1.612 -2.050 0.622", "F 1.753 -2.387 -1.246", "O -0.725 1.139 -1.955", "O -1.411 1.863 0.617", "O 1.091 1.572 1.732", "H -1.594 -0.951 1.700", "H 1.519 0.158 1.119", "H -1.223 -1.447 -0.736", "H -3.030 -2.643 0.530", "H -0.618 -3.159 1.003", "H -1.888 2.701 0.730", "H 0.754 0.544 -1.861", "H -1.329 0.424 -2.210", "H -1.019 1.405 -1.051", "H -1.972 1.191 1.037", "H 1.668 2.285 1.417", "H 0.201 1.769 1.353"], "intermediate 3": ["O 0.760 -1.087 -0.978", "Si -0.457 -0.031 -1.435", "O -1.055 -0.032 0.370", "F -1.892 -0.756 -1.762", "Ge -0.237 2.349 -1.394", "F -0.019 -0.072 -3.082", "O 2.511 -0.539 1.103", "O -1.771 -2.373 1.360", "O 0.551 1.032 2.130", "H 1.313 -1.384 -1.718", "H 0.723 1.954 1.884", "H -1.243 2.979 -2.383", "H 1.176 2.750 -1.874", "H -0.470 2.997 -0.014", "H 1.916 -0.820 0.369", "H -1.337 -0.923 0.743", "H 2.671 -1.342 1.622", "H -0.460 0.410 1.062", "H -2.719 -2.547 1.241", "H -1.327 -3.097 0.890", "H 1.365 0.531 1.865"]}, "run_times": ["search by a learned potential (OrbMol-v2) plus a model of solvation, 2 runs (11 to 21 atoms): 238 to 998 s each on 16 vCPUs (AMD EPYC).", "convergence of saddles, with the descents to their ends, by B3LYP-D4 in C-PCM water, in PySCF, 7 runs (21 atoms): 346 to 903 s each on 8 vCPUs (AMD EPYC, Intel Xeon).", "relaxation of the lowest candidates by B3LYP-D4 in C-PCM water, in PySCF, 5 runs (21 atoms): 259 to 398 s each on 8 vCPUs (AMD EPYC, Intel Xeon).", "vibrations by B3LYP-D4 in C-PCM water, in PySCF, 8 runs (21 atoms): 354 to 597 s each on 16 vCPUs (AMD EPYC, Intel Xeon).", "def2-TZVPD single points in PySCF, in four functionals in SMD water, and in ωB97M-V also in C-PCM and a vacuum, 16 runs (2 to 21 atoms): 11 to 658 s each on 4 vCPUs (AMD EPYC, Intel Xeon).", "search by a learned potential (OrbMol-v2) plus a model of solvation, 4 runs (2 to 10 atoms): 11 to 236 s each on 4 vCPUs (AMD EPYC).", "relaxation of the lowest candidates by B3LYP-D4 in C-PCM water, in PySCF, 5 runs (2 to 11 atoms): 12 to 122 s each on 4 vCPUs (AMD EPYC, Intel Xeon).", "vibrations by B3LYP-D4 in C-PCM water, in PySCF, 5 runs (2 to 11 atoms): 7 to 152 s each on 4 vCPUs (AMD EPYC, Intel Xeon)."]}